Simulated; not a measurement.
{"formula": "ScNbRu2", "space_group": "Fm-3m", "property": "Bader charges", "method": {"name": "r²SCAN, with Bader's analysis of the density", "program": "our DFT code", "known_error": "In our tests on over 100 crystals, our DFT code's and VASP's mean charges of an element differed by 0.01 e in the median, and by about 0.3 e at most, in perchlorates, where our DFT code's match a calculation with all the electrons."}, "notes": ["A Bader charge is not an oxidation state: in a salt it's usually smaller, and in an alloy it also counts how the atoms share the space.", "Our own script averages the atoms' charges, and gives any maximum of the density on a bond between two like atoms of a non-metal or metalloid to those atoms.", "Electrons between the atoms, as in an electride, count as an atom's unless the density has a maximum there."], "values": {"mean_charges_e": {"Sc": 1.54, "Nb": 1.12, "Ru": -1.33}, "mean_basin_volumes_Å3": {"Sc": 9.4, "Nb": 13.9, "Ru": 20.2}}, "structure": {"cell": {"a": 6.337}, "sites": [["Sc", "4a", 0, 0, 0], ["Nb", "4b", 0.5, 0.5, 0.5], ["Ru", "8c", 0.25, 0.25, 0.25]], "relaxed_in": "r²SCAN", "starting_structure": "a calculated one from the Materials Project"}, "ground_state": {"method": "r²SCAN", "program": "our DFT code", "energy_above_hull_meV_per_atom": 0, "magnetic_order": "none"}, "run_times": {"this_property": ["Our DFT code, r²SCAN single point with Bader charges (4 atoms, 15×15×15 k-mesh): 9 s on 4 vCPUs (AMD EPYC)."]}}